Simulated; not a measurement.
{"formula": "KF", "space_group": "Fm-3m", "property": "sound speeds, the Debye temperature, and rough estimates of the thermal conductivity", "method": {"name": "Christoffel's equation for sound, starting from the crystal as relaxed in revTPSS", "program": "VASP 6.6.1", "run_in": "revTPSS", "by_quantity": ["Debye temperature, longitudinal speed of sound, transverse speed of sound: revTPSS, from the elastic constants"], "in_general": "The elastic constants, from strained cells in the ground state's own method, give the speeds and the Debye temperature. Cahill's model gives the conductivity of a glass, and Slack's formula a rough one for the crystal, with no scattering calculated and the anharmonicity guessed from Poisson's ratio. In our test on 51 measured crystals, with r²SCAN's elastic constants, Slack's was typically off by a factor of 2.6, either way. The ground state's own program gives the stresses. Our own scripts fit the elastic constants to them, and apply the published formulas."}, "structure": {"cell": {"a": 5.39}, "sites": [["K", "4a", 0, 0, 0], ["F", "4b", 0.5, 0.5, 0.5]], "relaxed_in": "revTPSS", "starting_structure": "a measured one from the Crystallography Open Database"}, "values": {"longitudinal_sound_speed_of_a_polycrystal_in_km/s": 4.54, "shear_sound_speed_of_a_polycrystal_in_km/s": 2.6, "Debye_mean_of_the_sound_speeds_in_km/s": 2.87, "highest_sound_speed_in_any_direction_in_km/s": 4.89, "lowest_sound_speed_in_any_direction_in_km/s": 2.34, "acoustic_impedance_of_a_polycrystal_in_MRayl": 11.2, "Debye_temperature_from_the_elastic_constants_in_K": 317, "least_lattice_thermal_conductivity_at_300_K_by_Cahill's_model_in_W/(m_K)": 0.69, "lattice_thermal_conductivity_at_300_K_by_Slack's_formula_in_W/(m_K)": 7.2}, "notes_on_the_results": {"notes": ["Sound, from the elastic constants by VASP's revTPSS: in a polycrystal 4.54 km/s lengthwise and 2.60 in shear, from a bulk modulus of 28.6 GPa, a shear modulus of 16.7 GPa and a density of 2.46 g/cm³. Its acoustic impedance is 11.2 MRayl.", "The three waves' speeds in km/s are 4.89, 2.34 and 2.34 along a. Over all directions they range from 2.34 to 4.89.", "Debye temperature: 317 K, from a mean speed of 2.87 km/s, which is over the single crystal's directions and weights the slowest waves most.", "Cahill's model gives 0.69 W/(m K) at 300 K for the conductivity that its lattice would have as a glass, which is roughly the least that it could have.", "Slack's formula gives 7.2 W/(m K) at 300 K, for 2 atoms in the primitive cell and a Grüneisen parameter of 1.53, which is only guessed from Poisson's ratio, 0.26. No scattering of phonons was calculated."]}, "run_times": {"this_calculation": ["The learned potential PET-OMat, finite-difference Hessian to precondition DFT's relaxation, 2 runs (2 atoms): 1 s each on 4 vCPUs (AMD EPYC).", "VASP, revTPSS relaxation in a fixed cell for the elastic constants, 2 runs (2 atoms, 432 k-points, 1 step): 27 to 28 s each on 4 vCPUs (AMD EPYC).", "Together these used 3.8 vCPU-minutes."]}}